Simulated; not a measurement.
{"formula": "SrCa6Ir", "space_group": "C2/c", "property": "vacancy", "of": {"defect": "Ir vacancy", "charge": 0}, "method": {"name": "r²SCAN supercell, relaxed in a fixed cell", "program": "dft", "known_error": "In 25 pure metals the vacancy's energy was 0.3 eV from the measured one on average and up to 1.1 eV off; no alloy or metallic compound was checked, and of magnetic compounds only two oxides, whose O vacancies were 0.3 and 0.9 eV too high."}, "notes": ["It is in a supercell of 48 atoms that repeats every 12.5 Å.", "In the compound the chemical potential of Ir is at most its element's, and wherever it is lower, the vacancy costs less by as much.", "The values leave out spin–orbit coupling."], "caution": "Some of these results are doubtful; see the notes after them.", "structure": {"cell": {"a": 13.891, "b": 6.966, "c": 13.726, "beta": 102.12}, "sites": [["Sr", "4e", 0, 0.0859, 0.25], ["Ca", "8f", 0.0776, 0.4084, 0.8974], ["Ca", "8f", 0.1506, 0.0748, 0.5371], ["Ca", "8f", 0.2137, 0.4167, 0.1718], ["Ir", "4c", 0.25, 0.25, 0]], "relaxed_in": "r²SCAN", "starting_structure": "a calculated one from the Alexandria database"}, "values": {"formation_energy_with_its_atom_put_in_its_element_eV": 1.4, "the_same_with_no_atom_moved_eV": 1.43, "element_as": "fcc Ir (space group Fm-3m)", "change_of_net_moment_muB": null}, "ground_state": {"method": "r²SCAN", "program": "dft", "energy_above_hull_meV_per_atom": 21, "magnetic_order": "none"}, "notes_on_the_results": {"notes": ["Relaxing moves the nearest atoms: 6 Ca by 0.05 Å outwards on average.", "A learned potential (PET-OMat) gave DFT its first guess, and found no other low minimum by pushing the atoms around this vacancy.", "It came out with a moment of 1.5 μB, which isn't settled, since r²SCAN gives false moments to some non-magnetic metals.", "The remaining notes are on the crystal's structure and ground state.", "No moments are counted, by the atomic spheres and the net moment, but the run that gives the ground state's energy is spin-polarised, which the real crystal may not be. Its spin density's absolute value adds up to 0.12 μB per atom. Other results here may be for a state without spin."]}, "run_times": {"this_property": ["The learned potential PET-OMat, relaxations of a supercell with a vacancy (47 atoms, 1 defect position): 22 s on 16 vCPUs (AMD EPYC).", "r²SCAN relaxation in a fixed cell, 3 runs (8 k-points): from 30 s (48 atoms, 3 steps) to 3.9 min (47 atoms, spin-polarised, 2 steps) on 16 vCPUs (AMD EPYC), summing to 5.2 min.", "r²SCAN single point, 7 runs: from 70 s (16 atoms, 252 k-points) to 23 min (47 atoms, 84 k-points, spin-polarised) on 16 vCPUs, summing to 56 min.", "r²SCAN single point (16 atoms, 24 k-points): 20 s on 4 vCPUs (AMD EPYC).", "Together these used 16 vCPU-hours.", "Its runs, timed or not, include those on the perfect crystal, but not any shared ones behind its element's energy."]}}